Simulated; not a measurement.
{"title": "A matched pair for the selective deposition of HfO₂: HfCp(NMe₂)₃, with SiMe₂(nBu)(NMe₂) as the inhibitor, on Cu(111) and on SiO₂", "precursor": "HfCp(NMe₂)₃ [(cyclopentadienyl)tris(dimethylamido)hafnium]", "inhibitor": "SiMe₂(nBu)(NMe₂) [butyl(dimethylamino)dimethylsilane]", "co-reactant": "H₂O [water]", "series": ["Selective deposition: HfCp(NMe₂)₃ [(cyclopentadienyl)tris(dimethylamido)hafnium], after each inhibitor, on two surfaces. The first is bare Cu(111), and the second is amorphous SiO₂ with 4.1 OH per nm²"], "method": "Plane-wave PAW DFT, on periodic slabs. Learned potentials quenched any glass and proposed the poses and paths, and r²SCAN+rVV10 refined the lowest, so it gives the structures, bond lengths and charges. The other functionals' energies are single points on those structures, with hybrids only where the slab has a gap. A lower pose or path may exist, and only a few sorts of first reaction were searched. On a layer those were up to three sorts at what is left of the surface, and one attack on the inhibitor.", "known_errors": "Such calculations failed our test of whether they predict a measured selectivity. A kinetic rule, which we fixed beforehand, turned their energies into a call of growth on one surface, on the other, or with no selectivity. It was right for 22 of 50 published cases (44%), where always saying “no selectivity” is right for 25. Of the 25 selective cases it got 6 and had 3 backwards, and it called 9 of the other 25 selective. Where all the functionals agreed it was right for 19 of 38. On 24 further cases it got 11, as does that same guess. This tests the slabs, the energies and that rule together, and says nothing of any one energy's accuracy. The simpler comparisons of rates that are given here weren't tested themselves, and neither they nor the methods' agreement should be read as a forecast of whether or where a film grows. Each surface is one small, ideal patch, which is taken to stay as it is. A rate is that of the most reactive site that was found, however scarce, so a face with few such sites can seem as reactive as one with many. Steps, grain boundaries, dirt, later reactions, the precursor's decomposition in the gas and the growth of nuclei are left out, so a ratio of first steps' rates isn't a film's selectivity. This method's transition states missed our check against measurements: r²SCAN+rVV10 put 18 of 19, mostly of small molecules on silicon and metals, lower against the gas than experiments do, and was off by 0.38 eV on average (76% of their mean size, or 3.7 decades in a rate at 250 °C), and rev-vdW-DF2 by 0.30 eV (59%). A second check judged r²SCAN+rVV10's mean errors by pass marks that we fixed beforehand. Its measurements are mostly of small molecules, and its desorptions mostly of weakly bound ones, near 200 K. The 55 free-energy barriers to desorption from metals were 22% off, mostly too high, which passes, but is no better than guessing one value for all (rev-vdW-DF2 was 30% off, mostly too low, and misses). Without Au and Ag r²SCAN+rVV10's error is 32%, which would miss. The 31 on bare oxides and graphite were 18% off, which passes (rev-vdW-DF2 was 29% off, and misses). The 20 prefactors of desorption were 1.5 decades off, mostly too high, which only just passes, but is no better than guessing one value for all. The 16 free-energy barriers to a first reaction on metals were 26% off, mostly too low, which misses (rev-vdW-DF2 was 26% off, mostly too low, and misses). The 14 free-energy barriers to a layer's decomposition on metals were 51% off, mostly too high, which misses, and is no better than guessing one value for all (rev-vdW-DF2 was 50% off, and misses). The worst was four times too high, in a perfect layer that left its fragments no free site, and 3 more layers gave no value. The 10 chances that a precursor reacts at a collision were 4.2 decades off, too high in 8, which misses, and is no better than guessing one value for all (rev-vdW-DF2 was 4.0 decades off, too high in 8, and misses). About half of those references are our estimates from the dose that saturates a face, whereas the calculation is for its best site. The 12 chances that H₂ or CH₄ reacts at a collision with a metal were 1.6 decades off, too high in 12, which passes (rev-vdW-DF2 was 1.0 decades off, too high in 10, and passes). The 43 full layers' densities were 27% off, which misses. On metals the outcome was right for 42 of 43 molecules that react on heating, and 18 of 27 that leave whole, which misses. Another 5 of its slowest cases hadn't ended. No rate was checked for a precursor of Mo, Ru or Hf, on a native oxide, or for any precursor on a layer. The SiO₂ slab isn't in its lowest form. The values here count from the slab as it was prepared, unless they say otherwise.", "definitions": "Energies are electronic ones, in eV, with no zero-point term. A binding energy, a top and a reaction energy count from the surface and the molecule apart, and are negative where they lie lower. A reaction's top is its highest saddle, or what stands in for one, and its products may lie higher still. Its barrier is that top above the whole molecule's bound state, as it's given. No barrier was searched between that state and the gas or a path's start, so the desorption barrier is taken as the binding's size. A reaction's values are those of the site where its path was followed, and its product may lie lower at another. A table of the fastest reaction's rates takes each method's own fastest at each temperature. But on a layer each reaction's way in from the gas was followed too, and gives the top where it's the harder step. A layer's loss counts from the intact layer, with any co-reactant apart. It's that of one of the better-held molecules, so a weaker one may go sooner, and the last ones later. A method that has no value for it is given r²SCAN+rVV10's in the fates. Those and the uptakes are a freshly dosed layer's, before any co-reactant. A star marks what is bound to the surface, and ·H a molecule or ligand that has taken up a hydrogen.", "rates": {"about": "Rates are by transition-state theory, from each named method's energies on r²SCAN+rVV10's structures, with a value for each temperature. The spread is the range of the methods' logarithms. rev-vdW-DF2 and optB88-vdW are close kin, so their agreement shows little. Gases are ideal, with their translation, rigid rotation, symmetry number and spin. Calculated vibrations are r²SCAN+rVV10's harmonic ones, of the whole molecule and of the surface's light atoms that it engages. A small imaginary one counts as real, and any under 50 cm⁻¹ is raised to that. Estimated vibrations come from a rule of ours, which turns a gas's rigid motions into soft vibrations and is fitted to calculated ones, so their prefactors are only typical ones. On 919 calculated states, most of them outside that fit, it misses the free energy's thermal part by 12% on average (about 13-fold in a rate at 280 °C), and by far more with bulky ligands, so it's shifted to match a like calculated state where there is one. For a bulky precursor that is bonded or reacting on an insulator's layer, that shift instead comes from fits of ours to how tightly its structure is held, made on about 4,000 calculated states. With each face left out in turn, they miss those states' thermal part by 5% on average (about threefold in a rate at 250 °C). They're less sure in the most crowded states, and at a top that is no saddle. On a conductor's layer the same fits are used, and are less sure, since they were made on insulators. They're corrected there by half of their mean miss on the clean face, for that precursor or else for others. Every site is taken to cover 0.2 nm², to match the calculated one, to ignore its neighbours and to trap each molecule that strikes it while it's empty. Desorption follows from that by detailed balance. “At once” marks a constant over kT/h, about 10¹³ s⁻¹, where this theory fails and no spread is given. A reaction's rate is how fast an unreacted site is converted for good, if that were its only reaction. A product can fall back until its by-product leaves, or until a further step uses it up, which is assumed to take a second. Only the time that a site spends unreacted is counted, so a rate can exceed that step's. A layer's group that leaves as a molecule counts as lost only once it's in the gas. An H atom that splits off an arriving molecule on a metal is assumed not to return. The rate includes the wait for a molecule, so it can't exceed the collisions, and methods that all reach that limit may still differ on the barrier. Tunnelling, other conformers and a weakly bound molecule's free gliding are left out, so the spread isn't the whole error. These are single steps on an ideal face, and not rates of growth.", "celsius": [150, 250, 350], "pressures_Pa": {"precursor": 10, "inhibitor": 100, "co-reactant": 100}}, "surfaces": {"Cu(111)": {"is": "bare Cu(111)", "work_function_eV": {"r²SCAN+rVV10": 4.93}}, "SiO₂": {"is": "amorphous SiO₂ with 4.1 OH per nm²", "note": "This is one patch of 1.5 nm² of one glass, whose sites differ from each other and from other patches'. It has strained small rings, and hollows about 5 Å deep.", "slab's_band_edges_from_the_vacuum_eV": {"r²SCAN+rVV10": {"highest_filled": -8.15, "lowest_empty": -1.93}, "HSE06-D3(BJ)": {"highest_filled": -9.09, "lowest_empty": -1.75}}}}, "precursor_on_the_clean_surfaces": {"Cu(111)": {"cell": "0.88 nm², 64 atoms before the gas, 4×4 k-points and 510 eV", "doubts": ["Some of these results are doubtful; see the notes after them."], "whole_molecule": {"held_by": "3 bonds between its N and the face's Cu and 3 bonds between its Hf and the face's Cu", "shortest_distances_Å": {"its N to the face's Cu": 2.24, "its Hf to the face's Cu": 3.09}, "its_most_stretched_bond": "Hf–N, by 4%", "bader_charge_of_the_bound_molecule_e": 0.0, "binding_energy_eV": {"r²SCAN+rVV10": -1.37, "rev-vdW-DF2": -0.8, "optB88-vdW": -1.01, "spread": "0.57 eV (42%)"}, "vibrations": "calculated", "desorption": {"log10_prefactor_per_second_at_250_C": 21.4, "log10_rate_constant_per_second": {"r²SCAN+rVV10": [5.9, 8.9, 10.8], "rev-vdW-DF2": [12.6, "at once", "at once"], "optB88-vdW": [10.1, 12.3, "at once"], "spread": [6.7, null, null]}}}, "fastest_reaction_by_r²SCAN+rVV10_at_250_C": {"equation": "HfCp(NMe₂)₃ → C₁₁H₂₂HfN₃* + H*, by C–H scission", "doubts": ["Some of these results are doubtful; see the notes after them."], "sort": "scission of one of its C–H bonds", "lengths_at_its_top_Å": {"C–H, parting": 1.83}, "bader_charge_of_the_gas's_atoms_at_its_end_e": 0.03, "barrier_eV": {"r²SCAN+rVV10": 0.72, "rev-vdW-DF2": 0.46, "optB88-vdW": 0.47, "spread": "0.26 eV (36%)"}, "reaction_energy_eV": {"r²SCAN+rVV10": -0.87, "rev-vdW-DF2": -0.5, "optB88-vdW": -0.7, "spread": "0.37 eV (43%)"}, "vibrations": "calculated", "log10_prefactor_per_second_at_250_C": 15.0, "notes_on_the_results": {"doubts": ["By r²SCAN+rVV10 at 250 °C its H could return within a second, so its rate holds only if that H is carried off."]}}, "log10_rate_of_the_fastest_reaction_per_site_per_second": {"r²SCAN+rVV10": [4.1, 3.9, 3.3], "rev-vdW-DF2": [2.5, 1.6, 0.9], "optB88-vdW": [4.0, 3.3, 2.5], "spread": [1.6, 2.3, 2.4]}, "other_reactions": [{"equation": "HfCp(NMe₂)₃ → Hf(C₅H₅)(NMe₂)₂* + NMe₂*", "doubts": ["Some of these results are doubtful; see the notes after them."], "r²SCAN+rVV10": {"reaction_energy_eV": -1.3}, "notes_on_the_results": {"doubts": ["At 250 °C its product mostly falls back.", "On its path the molecule comes near its periodic image, so the values include that contact."]}}, {"equation": "HfCp(NMe₂)₃ → Hf(NMe₂)₃* + C₅H₅*", "doubts": ["Some of these results are doubtful; see the notes after them."], "r²SCAN+rVV10": {"reaction_energy_eV": -1.75}, "notes_on_the_results": {"doubts": ["Another proposed path, which might be lower, came to nothing in DFT.", "On its path the molecule comes near its periodic image, so the values include that contact.", "Its reaction energy is that of a lower form of the product, to which no way was calculated."]}}], "notes_on_the_results": {"doubts": ["The bound molecule comes within 2.3 Å of its periodic image, so its energy includes that contact."]}}, "SiO₂": {"cell": "1.45 nm², 101 atoms before the gas, 1×1 k-points and 540 eV", "doubts": ["Some of these results are doubtful; see the notes after them."], "whole_molecule": {"held_by": "1 hydrogen bond between its N and the face's H", "shortest_distances_Å": {"its N to the face's H": 1.6}, "its_most_stretched_bond": "Hf–N, by 5%", "bader_charge_of_the_bound_molecule_e": 0.15, "binding_energy_eV": {"r²SCAN+rVV10": -1.3, "rev-vdW-DF2": -1.15, "optB88-vdW": -1.51, "HSE06-D3(BJ)": -1.37, "ωB97M-V": -1.32, "spread": "0.36 eV (28%)"}, "vibrations": "calculated", "desorption": {"log10_prefactor_per_second_at_250_C": 20.6, "log10_rate_constant_per_second": {"r²SCAN+rVV10": [6.2, 9.0, 10.9], "rev-vdW-DF2": [8.0, 10.4, 12.0], "optB88-vdW": [3.7, 6.9, 9.1], "HSE06-D3(BJ)": [5.4, 8.3, 10.3], "ωB97M-V": [6.0, 8.8, 10.7], "spread": [4.3, 3.5, 2.9]}}}, "fastest_reaction_by_r²SCAN+rVV10_at_250_C": {"equation": "O–H* + HfCp(NMe₂)₃ → O–Hf(C₅H₅)(NMe₂)₂* + HNMe₂", "sort": "exchange of its NMe₂ with the face's O–H", "lengths_at_its_top_Å": {"O–H, parting": 1.85, "H–N, forming": 1.02, "Hf–O, forming": 2.92}, "barrier_eV": "Its top lies below the bound state that is given.", "reaction_energy_with_the_by_product_in_the_gas_eV": {"r²SCAN+rVV10": -1.74, "rev-vdW-DF2": -1.66, "optB88-vdW": -1.95, "HSE06-D3(BJ)": -1.9, "ωB97M-V": -1.85, "spread": "0.29 eV (17%)"}, "desorption_barrier_of_the_by_product_eV": {"r²SCAN+rVV10": 0.58, "rev-vdW-DF2": 0.46, "optB88-vdW": 0.57, "HSE06-D3(BJ)": 0.44, "ωB97M-V": 0.62, "spread": "0.18 eV (31%)"}, "vibrations": "calculated"}, "log10_rate_of_the_fastest_reaction_per_site_per_second": {"r²SCAN+rVV10": [4.1, 4.1, 4.0], "rev-vdW-DF2": [4.1, 4.1, 4.0], "optB88-vdW": [4.1, 4.1, 4.0], "HSE06-D3(BJ)": [4.1, 4.1, 4.0], "ωB97M-V": [4.1, 4.1, 4.0], "spread": [0.0, 0.0, 0.0]}, "other_reactions": [{"equation": "O–H* + HfCp(NMe₂)₃ → O–Hf(NMe₂)₃* + CpH", "doubts": ["Some of these results are doubtful; see the notes after them."], "r²SCAN+rVV10": {"reaction_energy_with_the_by_product_in_the_gas_eV": -0.67}, "notes_on_the_results": {"doubts": ["Another proposed path, which might be lower, came to nothing in DFT."]}}], "notes_on_the_results": {"doubts": ["One of its paths starts from a minimum at about -1.8 eV in r²SCAN+rVV10, which lies below the bound molecule but wasn't counted as whole. A molecule that settles there is held more firmly, and may face higher barriers, than is given."]}}}, "inhibitor_on_the_clean_surfaces": {"Cu(111)": {"cell": "1.48 nm², 108 atoms before the gas, 3×3 k-points and 510 eV", "whole_molecule": {"held_by": "1 bond between its N and the face's Cu", "shortest_distances_Å": {"its N to the face's Cu": 2.3}, "its_most_stretched_bond": "Si–N, by 4%", "bader_charge_of_the_bound_molecule_e": -0.01, "binding_energy_eV": {"r²SCAN+rVV10": -1.31, "rev-vdW-DF2": -0.95, "optB88-vdW": -1.15, "spread": "0.36 eV (27%)"}, "vibrations": "calculated", "desorption": {"log10_prefactor_per_second_at_250_C": 19.3, "log10_rate_constant_per_second": {"r²SCAN+rVV10": [4.3, 7.2, 9.1], "rev-vdW-DF2": [8.6, 10.7, 12.0], "optB88-vdW": [6.2, 8.8, 10.4], "spread": [4.3, 3.5, 2.9]}}}, "fastest_reaction_by_r²SCAN+rVV10_at_250_C": {"equation": "SiMe₂(nBu)(NMe₂) → C₈H₂₀NSi* + H*, by C–H scission", "doubts": ["Some of these results are doubtful; see the notes after them."], "sort": "scission of one of its C–H bonds", "lengths_at_its_top_Å": {"C–H, parting": 1.68}, "bader_charge_of_the_gas's_atoms_at_its_end_e": -0.66, "barrier_eV": {"r²SCAN+rVV10": 1.17, "rev-vdW-DF2": 1.28, "optB88-vdW": 1.39, "spread": "0.22 eV (19%)"}, "top_eV": {"r²SCAN+rVV10": -0.14, "rev-vdW-DF2": 0.33, "optB88-vdW": 0.25, "spread": "0.47 eV (336%)"}, "reaction_energy_eV": {"r²SCAN+rVV10": -1.04, "rev-vdW-DF2": -0.41, "optB88-vdW": -0.48, "spread": "0.63 eV (61%)"}, "vibrations": "calculated", "log10_prefactor_per_second_at_250_C": 12.0, "notes_on_the_results": {"doubts": ["By r²SCAN+rVV10 at 250 °C its H could return within a second, so its rate holds only if that H is carried off.", "Another proposed path, which might be lower, came to nothing in DFT.", "Its reaction energy is that of a lower form of the product, to which no way was calculated."]}}, "log10_rate_of_the_fastest_reaction_per_site_per_second": {"r²SCAN+rVV10": [-0.3, 0.1, -0.2], "rev-vdW-DF2": [-4.8, -4.3, -4.0], "optB88-vdW": [-3.9, -3.6, -3.3], "spread": [4.5, 4.4, 3.8]}, "other_reactions": [{"equation": "SiMe₂(nBu)(NMe₂) → SiMe₂(nBu)* + NMe₂*", "r²SCAN+rVV10": {"reaction_energy_eV": -0.8}}]}, "SiO₂": {"cell": "1.45 nm², 101 atoms before the gas, 1×1 k-points and 540 eV", "whole_molecule": {"held_by": "1 hydrogen bond between its N and the face's H", "shortest_distances_Å": {"its N to the face's H": 1.46}, "its_most_stretched_bond": "Si–N, by 4%", "bader_charge_of_the_bound_molecule_e": 0.16, "binding_energy_eV": {"r²SCAN+rVV10": -1.21, "rev-vdW-DF2": -1.17, "optB88-vdW": -1.47, "HSE06-D3(BJ)": -1.28, "ωB97M-V": -1.17, "spread": "0.30 eV (25%)"}, "vibrations": "calculated", "desorption": {"log10_prefactor_per_second_at_250_C": 19.7, "log10_rate_constant_per_second": {"r²SCAN+rVV10": [6.0, 8.6, 10.4], "rev-vdW-DF2": [6.5, 9.0, 10.7], "optB88-vdW": [2.8, 6.1, 8.2], "HSE06-D3(BJ)": [5.1, 7.9, 9.8], "ωB97M-V": [6.4, 9.0, 10.7], "spread": [3.7, 2.9, 2.5]}}}, "fastest_reaction_by_r²SCAN+rVV10_at_250_C": {"equation": "O–H* + SiMe₂(nBu)(NMe₂) → O–SiMe₂(nBu)* + HNMe₂", "sort": "exchange of its NMe₂ with the face's O–H", "lengths_at_its_top_Å": {"O–H, parting": 1.63, "H–N, forming": 1.02, "Si–O, forming": 1.86}, "barrier_eV": {"r²SCAN+rVV10": 0.55, "rev-vdW-DF2": 0.6, "optB88-vdW": 0.61, "HSE06-D3(BJ)": 0.63, "ωB97M-V": 0.49, "spread": "0.14 eV (25%)"}, "top_eV": {"r²SCAN+rVV10": -0.66, "rev-vdW-DF2": -0.57, "optB88-vdW": -0.87, "HSE06-D3(BJ)": -0.65, "ωB97M-V": -0.68, "spread": "0.30 eV (45%)"}, "reaction_energy_with_the_by_product_in_the_gas_eV": {"r²SCAN+rVV10": -1.2, "rev-vdW-DF2": -1.11, "optB88-vdW": -1.33, "HSE06-D3(BJ)": -1.29, "ωB97M-V": -1.23, "spread": "0.22 eV (18%)"}, "desorption_barrier_of_the_by_product_eV": {"r²SCAN+rVV10": 0.33, "rev-vdW-DF2": 0.29, "optB88-vdW": 0.4, "HSE06-D3(BJ)": 0.33, "ωB97M-V": 0.34, "spread": "0.11 eV (33%)"}, "vibrations": "calculated", "log10_prefactor_per_second_at_250_C": 11.9}, "log10_rate_of_the_fastest_reaction_per_site_per_second": {"r²SCAN+rVV10": [2.2, 1.4], "rev-vdW-DF2": [2.2, 1.3, 0.6], "optB88-vdW": [3.4, 4.1, 3.1], "HSE06-D3(BJ)": [2.9, 2.1, 1.4], "ωB97M-V": [3.6, 2.4, 1.6]}, "other_reactions": [{"equation": "SiMe₂(nBu)(NMe₂) → SiC₈H₂₁N(H)*, with what it took from the face in brackets", "doubts": ["Some of these results are doubtful; see the notes after them."], "r²SCAN+rVV10": {"reaction_energy_eV": -1.52}, "notes_on_the_results": {"doubts": ["At 250 °C its product mostly falls back.", "Its saddle is very loose, or another motion's."]}}]}}, "inhibitor_layers": {"Cu(111)": {"form": "a layer of SiC₈H₂₀N from SiMe₂(nBu)(NMe₂), held by C–Cu and N–Cu bonds (SiMe₂(nBu)(NMe₂) → SiC₈H₂₀N* + ½ H₂)", "molecules_in_the_cell": 2, "molecules_per_nm2": 1.3, "height_Å": 5.4, "bonds_to_the_face": {"C–Cu": {"for_each_molecule": 3.0, "mean_Å": 2.25}, "N–Cu": {"for_each_molecule": 1.0, "mean_Å": 2.27}}, "share_of_the_face_hidden_from_above": 0.78, "widest_opening_from_above_Å": 4.0, "widest_opening_with_one_missing_Å": 6.5, "energy_of_adding_the_first_eV": {"r²SCAN+rVV10": -0.7, "rev-vdW-DF2": -0.22, "optB88-vdW": -0.32, "spread": "0.48 eV (69%)"}, "loss_by_heat": {"equation": "C₈H₂₀NSi* → CH₂* + C₇H₁₈NSi*", "doubts": ["Its top is the highest structure on the lowest way through all that DFT's search calculated, and may be no true saddle.", "Only the scission of one of each molecule's Si–C bonds was searched. Its other bonds may part far sooner.", "Some of these results are doubtful; see the notes after them."], "top_eV": {"r²SCAN+rVV10": 1.42, "rev-vdW-DF2": 1.37, "optB88-vdW": 1.4, "spread": "0.05 eV (4%)"}, "reaction_energy_eV": {"r²SCAN+rVV10": 0.9, "rev-vdW-DF2": 0.94, "optB88-vdW": 1.03, "spread": "0.13 eV (14%)"}, "vibrations": "estimated", "log10_rate_of_crossing_its_top_per_molecule_per_second": {"r²SCAN+rVV10": [-4.0, -0.7, 1.6], "rev-vdW-DF2": [-3.4, -0.2, 2.0], "optB88-vdW": [-3.8, -0.5, 1.8], "spread": [0.6, 0.5, 0.4]}, "notes_on_the_results": {"doubts": ["An approximate top stands in for its transition state, so its rate is rough. By r²SCAN+rVV10 at 250 °C its product mostly falls back, so its rate of crossing is an upper limit on its decomposing by this path.", "Its top has no imaginary vibration among the atoms that were moved, so it's very flat, or needs more of the face to move.", "In C₈H₂₀NSi* → CH₂* + C₇H₁₈NSi* nothing was followed to the gas. Its products were reached by no joined path, and may still lie far above their lowest places. So the molecule may decompose nearly as fast as it crosses that top."]}}, "loss_by_H₂O": {"equation": "C₈H₂₀NSi* + H₂O → SiMe₂(nBu)(NMe₂) + OH*", "top_eV": {"r²SCAN+rVV10": 0.74, "rev-vdW-DF2": 0.83, "optB88-vdW": 0.79, "spread": "0.09 eV (12%)"}, "reaction_energy_with_the_by_product_in_the_gas_eV": {"r²SCAN+rVV10": 0.53, "rev-vdW-DF2": 0.38, "optB88-vdW": 0.55, "spread": "0.17 eV (32%)"}, "vibrations": "calculated", "log10_rate_per_molecule_per_second": {"r²SCAN+rVV10": [-6.2, -4.6, -3.5], "rev-vdW-DF2": [-7.3, -5.5, -4.3], "optB88-vdW": [-6.8, -5.1, -3.9], "spread": [1.1, 0.9, 0.8]}}}, "SiO₂": {"form": "a layer of SiC₆H₁₅ from SiMe₂(nBu)(NMe₂), held by Si–O bonds, in place of some of the face's H (SiMe₂(nBu)(NMe₂) + H* → SiC₆H₁₅* + C₂H₇N)", "molecules_in_the_cell": 3, "molecules_per_nm2": 2.1, "height_Å": 4.3, "bonds_to_the_face": {"Si–O": {"for_each_molecule": 1.0, "mean_Å": 1.68}}, "share_of_the_face_hidden_from_above": 0.86, "widest_opening_from_above_Å": 1.8, "widest_opening_with_one_missing_Å": 5.6, "face's_protons_left_in_the_cell": {"O–H": 3}, "energy_of_adding_the_first_eV": {"r²SCAN+rVV10": -1.31, "rev-vdW-DF2": -1.19, "optB88-vdW": -1.46, "HSE06-D3(BJ)": -1.39, "ωB97M-V": -1.35, "spread": "0.27 eV (21%)"}, "loss_by_heat": {"equation": "C₆H₁₅OSi* + H* → C₆H₁₆OSi", "doubts": ["Some of these results are doubtful; see the notes after them."], "top_eV": {"r²SCAN+rVV10": 2.04, "rev-vdW-DF2": 1.84, "optB88-vdW": 1.91, "HSE06-D3(BJ)": 1.98, "ωB97M-V": 2.04, "spread": "0.20 eV (10%)"}, "reaction_energy_with_the_by_product_in_the_gas_eV": {"r²SCAN+rVV10": 2.97, "rev-vdW-DF2": 2.71, "optB88-vdW": 3.21, "HSE06-D3(BJ)": 3.0, "ωB97M-V": 3.1, "spread": "0.50 eV (17%)"}, "vibrations": "calculated and estimated", "log10_rate_per_molecule_per_second": {"r²SCAN+rVV10": [-14.3, -7.8, -3.7], "rev-vdW-DF2": [-11.2, -5.3, -1.9], "optB88-vdW": [-17.1, -10.1, -5.3], "HSE06-D3(BJ)": [-14.7, -8.1, -3.7], "ωB97M-V": [-15.8, -9.0, -4.5], "spread": [5.9, 4.8, 3.4]}, "notes_on_the_results": {"doubts": ["A stretch of its way has no located saddle, and a higher one may lie there.", "Its top has no imaginary vibration among the atoms that were moved, so it's very flat, or needs more of the face to move.", "One of its bonds parts where no saddle was located, so its saddle is that of another stage."]}}, "loss_by_H₂O": {"equation": "C₆H₁₅Si* + H₂O → C₆H₁₆OSi + H*", "doubts": ["Some of these results are doubtful; see the notes after them."], "top_eV": {"r²SCAN+rVV10": 0.9, "rev-vdW-DF2": 0.89, "optB88-vdW": 0.86, "HSE06-D3(BJ)": 1.04, "ωB97M-V": 0.95, "spread": "0.18 eV (20%)"}, "reaction_energy_with_the_by_product_in_the_gas_eV": {"r²SCAN+rVV10": 0.84, "rev-vdW-DF2": 0.82, "optB88-vdW": 1.13, "HSE06-D3(BJ)": 0.98, "ωB97M-V": 0.97, "spread": "0.31 eV (37%)"}, "vibrations": "calculated", "log10_rate_per_molecule_per_second": {"r²SCAN+rVV10": [-10.7, -8.4, -6.9], "rev-vdW-DF2": [-10.5, -8.3, -6.7], "optB88-vdW": [-10.1, -8.0, -6.5], "HSE06-D3(BJ)": [-12.3, -9.7, -8.0], "ωB97M-V": [-11.2, -8.9, -7.3], "spread": [2.2, 1.7, 1.5]}, "notes_on_the_results": {"doubts": ["A stretch of its way has no located saddle, and a higher one may lie there."]}}}}, "precursor_on_a_full_layer": {"Cu(111)": {"note": "These take the layer as given, though r²SCAN+rVV10 doesn't show it to stay at 350 °C.", "cell": "1.48 nm², with 168 atoms in the slab and its layer, 2×2 k-points and a cutoff of 510 eV", "not_searched": ["The clean face's reaction HfCp(NMe₂)₃ → Hf(NMe₂)₃* + C₅H₅* wasn't searched here."], "whole_molecule": {"held_by": "no bond or hydrogen bond, going by distances", "shortest_distances_Å": {"its H to an inhibitor's H": 2.22}, "height_of_its_Hf_above_the_undisturbed_layer's_highest_heavy_atom_Å": 1.8, "bader_charge_of_the_bound_molecule_e": -0.01, "binding_energy_eV": {"r²SCAN+rVV10": -0.94, "rev-vdW-DF2": -0.79, "optB88-vdW": -1.15, "spread": "0.36 eV (38%)"}, "vibrations": "estimated", "desorption": {"log10_prefactor_per_second_at_250_C": 19.1, "log10_rate_constant_per_second": {"r²SCAN+rVV10": [9.3, 11.2, 12.4], "rev-vdW-DF2": [11.0, 12.6, "at once"], "optB88-vdW": [6.8, 9.1, 10.7], "spread": [4.2, 3.5, null]}}}, "fastest_reaction_by_r²SCAN+rVV10_at_250_C": {"equation": "HfCp(NMe₂)₃ → C₁₁H₂₂HfN₃* + H*, by C–H scission", "doubts": ["Some of these results are doubtful; see the notes after them."], "sort": "scission of one of its C–H bonds", "lengths_at_its_top_Å": {"C–H, parting": 2.1}, "barrier_eV": {"r²SCAN+rVV10": 1.26, "rev-vdW-DF2": 1.31, "optB88-vdW": 1.35, "spread": "0.09 eV (7%)"}, "top_eV": {"r²SCAN+rVV10": 0.32, "rev-vdW-DF2": 0.52, "optB88-vdW": 0.2, "spread": "0.32 eV (100%)"}, "reaction_energy_eV": {"r²SCAN+rVV10": 0.3, "rev-vdW-DF2": 0.5, "optB88-vdW": 0.18, "spread": "0.32 eV (107%)"}, "vibrations": "estimated", "log10_prefactor_per_second_at_250_C": 12.6, "notes_on_the_results": {"doubts": ["By r²SCAN+rVV10 at 250 °C its H could return within a second, so its rate holds only if that H is carried off.", "Its product has a HfC₁₁H₂₂N₃ with no bond to the face or the layer. Whether that would stay wasn't calculated."]}}, "log10_rate_of_the_fastest_reaction_per_site_per_second": {"r²SCAN+rVV10": [-6.1, -5.5, -5.0], "rev-vdW-DF2": [-8.4, -7.3, -6.6], "optB88-vdW": [-4.6, -4.3, -4.0], "spread": [3.8, 3.0, 2.6]}, "other_reactions": [{"equation": "HfCp(NMe₂)₃ → Hf(C₅H₅)(NMe₂)₂* + NMe₂*", "doubts": ["Some of these results are doubtful; see the notes after them."], "r²SCAN+rVV10": {"reaction_energy_eV": 0.43}, "notes_on_the_results": {"doubts": ["At 250 °C its product mostly falls back.", "The search moved inhibitors by up to 2.8 Å across the face, and the energies include that. No barrier to those moves was calculated, so the layer may block more than this shows."]}}]}, "SiO₂": {"cell": "1.45 nm², with 164 atoms in the slab and its layer, 1×1 k-points and a cutoff of 540 eV", "not_searched": ["The clean face's reaction O–H* + HfCp(NMe₂)₃ → O–Hf(NMe₂)₃* + CpH wasn't searched here."], "whole_molecule": {"held_by": "no bond or hydrogen bond, going by distances", "shortest_distances_Å": {"its H to an inhibitor's H": 2.13}, "height_of_its_Hf_above_the_undisturbed_layer's_highest_heavy_atom_Å": -0.1, "bader_charge_of_the_bound_molecule_e": 0.01, "binding_energy_eV": {"r²SCAN+rVV10": -0.76, "rev-vdW-DF2": -0.71, "optB88-vdW": -1.1, "HSE06-D3(BJ)": -0.83, "ωB97M-V": -0.92, "spread": "0.39 eV (51%)"}, "vibrations": "estimated", "desorption": {"log10_prefactor_per_second_at_250_C": 19.1, "log10_rate_constant_per_second": {"r²SCAN+rVV10": [11.4, 12.9, "at once"], "rev-vdW-DF2": [12.0, "at once", "at once"], "optB88-vdW": [7.3, 9.6, 11.1], "HSE06-D3(BJ)": [10.5, 12.2, "at once"], "ωB97M-V": [9.5, 11.3, 12.6], "spread": [4.7, null, null]}}}, "fastest_reaction_by_r²SCAN+rVV10_at_250_C": {"equation": "O–H* + HfCp(NMe₂)₃ → O–Hf(C₅H₅)(NMe₂)₂* + HNMe₂", "doubts": ["Some of these results are doubtful; see the notes after them."], "sort": "exchange of its NMe₂ with the face's O–H", "lengths_at_its_top_Å": {"O–H, parting": 1.26, "H–N, forming": 1.26, "Hf–O, forming": 3.64}, "barrier_eV": {"r²SCAN+rVV10": 0.97, "rev-vdW-DF2": 1.06, "optB88-vdW": 1.02, "HSE06-D3(BJ)": 1.04, "ωB97M-V": 0.97, "spread": "0.09 eV (9%)"}, "top_eV": {"r²SCAN+rVV10": 0.21, "rev-vdW-DF2": 0.36, "optB88-vdW": -0.08, "HSE06-D3(BJ)": 0.21, "ωB97M-V": 0.05, "spread": "0.44 eV (210%)"}, "reaction_energy_with_the_by_product_in_the_gas_eV": {"r²SCAN+rVV10": -0.67, "rev-vdW-DF2": -0.49, "optB88-vdW": -0.86, "HSE06-D3(BJ)": -0.74, "ωB97M-V": -0.93, "spread": "0.44 eV (66%)"}, "desorption_barrier_of_the_by_product_eV": "The products lie under 0.1 eV higher apart than where the path ended, which may be a strained state.", "vibrations": "calculated and estimated", "log10_prefactor_per_second_at_250_C": 10.9, "notes_on_the_results": {"doubts": ["Its saddle wasn't followed down to the reactants and the products."]}}, "log10_rate_of_the_fastest_reaction_per_site_per_second": {"r²SCAN+rVV10": [-7.4, -6.8, -6.4], "rev-vdW-DF2": [-9.2, -8.3, -7.6], "optB88-vdW": [-3.9, -4.0, -4.1], "HSE06-D3(BJ)": [-7.5, -6.9, -6.5], "ωB97M-V": [-5.5, -5.3, -5.2], "spread": [5.3, 4.3, 3.5]}}}, "precursor_on_a_layer_with_one_molecule_missing": {"Cu(111)": {"note": "These take the layer as given, though r²SCAN+rVV10 doesn't show it to stay at 350 °C.", "cell": "1.48 nm², with 138 atoms in the slab and its layer, 2×2 k-points and a cutoff of 510 eV", "not_searched": ["The clean face's reaction HfCp(NMe₂)₃ → Hf(NMe₂)₃* + C₅H₅* wasn't searched here."], "whole_molecule": {"held_by": "no bond or hydrogen bond, going by distances", "shortest_distances_Å": {"its H to the face's Cu": 2.18}, "height_of_its_Hf_above_the_undisturbed_layer's_highest_heavy_atom_Å": 0.2, "bader_charge_of_the_bound_molecule_e": -0.02, "binding_energy_eV": {"r²SCAN+rVV10": -1.28, "rev-vdW-DF2": -1.07, "optB88-vdW": -1.41, "spread": "0.34 eV (27%)"}, "vibrations": "estimated", "desorption": {"log10_prefactor_per_second_at_250_C": 19.1, "log10_rate_constant_per_second": {"r²SCAN+rVV10": [5.2, 7.9, 9.7], "rev-vdW-DF2": [7.7, 9.9, 11.4], "optB88-vdW": [3.7, 6.6, 8.6], "spread": [4.0, 3.3, 2.8]}}}, "fastest_reaction_by_r²SCAN+rVV10_at_250_C": {"equation": "HfCp(NMe₂)₃ → C₁₁H₂₂HfN₃* + H*, by C–H scission", "doubts": ["Some of these results are doubtful; see the notes after them."], "sort": "scission of one of its C–H bonds", "lengths_at_its_top_Å": {"C–H, parting": 1.77}, "barrier_eV": {"r²SCAN+rVV10": 0.65, "rev-vdW-DF2": 0.72, "optB88-vdW": 0.77, "spread": "0.12 eV (18%)"}, "top_eV": {"r²SCAN+rVV10": -0.63, "rev-vdW-DF2": -0.34, "optB88-vdW": -0.64, "spread": "0.30 eV (48%)"}, "reaction_energy_eV": {"r²SCAN+rVV10": -0.85, "rev-vdW-DF2": -0.49, "optB88-vdW": -0.78, "spread": "0.36 eV (42%)"}, "vibrations": "estimated", "log10_prefactor_per_second_at_250_C": 12.4, "notes_on_the_results": {"doubts": ["By r²SCAN+rVV10 at 250 °C its H could return within a second, so its rate holds only if that H is carried off."]}}, "log10_rate_of_the_fastest_reaction_per_site_per_second": {"r²SCAN+rVV10": [4.1, 3.4, 2.5], "rev-vdW-DF2": [1.7, 0.8, 0.2], "optB88-vdW": [4.0, 3.5, 2.6], "spread": [2.4, 2.7, 2.4]}, "other_reactions": [{"equation": "HfCp(NMe₂)₃ → Hf(C₅H₅)(NMe₂)₂* + NMe₂*", "doubts": ["Some of these results are doubtful; see the notes after them."], "r²SCAN+rVV10": {"reaction_energy_eV": -1.32}, "notes_on_the_results": {"doubts": ["At 250 °C its product mostly falls back.", "The search moved inhibitors by up to 2.3 Å across the face, and the energies include that. No barrier to those moves was calculated, so the layer may block more than this shows."]}}]}, "SiO₂": {"cell": "1.45 nm², with 143 atoms in the slab and its layer, 1×1 k-points and a cutoff of 540 eV", "not_searched": ["The clean face's reaction O–H* + HfCp(NMe₂)₃ → O–Hf(NMe₂)₃* + CpH wasn't searched here."], "whole_molecule": {"held_by": "hydrogen bonding of its N to the face's H", "shortest_distances_Å": {"its N to the face's H": 1.65}, "height_of_its_Hf_above_the_undisturbed_layer's_highest_heavy_atom_Å": -1.0, "bader_charge_of_the_bound_molecule_e": 0.09, "binding_energy_eV": {"r²SCAN+rVV10": -1.05, "rev-vdW-DF2": -0.95, "optB88-vdW": -1.34, "HSE06-D3(BJ)": -1.1, "ωB97M-V": -1.08, "spread": "0.39 eV (37%)"}, "vibrations": "estimated", "desorption": {"log10_prefactor_per_second_at_250_C": 19.1, "log10_rate_constant_per_second": {"r²SCAN+rVV10": [8.0, 10.1, 11.5], "rev-vdW-DF2": [9.1, 11.0, 12.3], "optB88-vdW": [4.4, 7.3, 9.1], "HSE06-D3(BJ)": [7.3, 9.6, 11.1], "ωB97M-V": [7.5, 9.8, 11.2], "spread": [4.7, 3.7, 3.2]}}}, "fastest_reaction_by_r²SCAN+rVV10_at_250_C": {"equation": "O–H* + HfCp(NMe₂)₃ → O–Hf(C₅H₅)(NMe₂)₂* + HNMe₂", "doubts": ["Some of these results are doubtful; see the notes after them."], "sort": "exchange of its NMe₂ with the face's O–H", "lengths_at_its_top_Å": {"O–H, parting": 1.18, "H–N, forming": 1.31, "Hf–O, forming": 3.75}, "barrier_eV": {"r²SCAN+rVV10": 0.15, "rev-vdW-DF2": 0.13, "optB88-vdW": 0.14, "HSE06-D3(BJ)": 0.15, "ωB97M-V": 0.16, "spread": "0.03 eV (20%)"}, "top_eV": {"r²SCAN+rVV10": -0.9, "rev-vdW-DF2": -0.82, "optB88-vdW": -1.2, "HSE06-D3(BJ)": -0.95, "ωB97M-V": -0.92, "spread": "0.38 eV (42%)"}, "reaction_energy_with_the_by_product_in_the_gas_eV": {"r²SCAN+rVV10": -1.47, "rev-vdW-DF2": -1.36, "optB88-vdW": -1.7, "HSE06-D3(BJ)": -1.61, "ωB97M-V": -1.61, "spread": "0.34 eV (23%)"}, "desorption_barrier_of_the_by_product_eV": {"r²SCAN+rVV10": 0.57, "rev-vdW-DF2": 0.39, "optB88-vdW": 0.56, "HSE06-D3(BJ)": 0.39, "ωB97M-V": 0.7, "spread": "0.31 eV (54%)"}, "vibrations": "calculated and estimated", "log10_prefactor_per_second_at_250_C": 11.7, "notes_on_the_results": {"doubts": ["Its saddle wasn't followed down to the reactants and the products."]}}, "log10_rate_of_the_fastest_reaction_per_site_per_second": {"r²SCAN+rVV10": [4.1, 4.0, 3.4], "rev-vdW-DF2": [4.1, 3.8, 2.9], "optB88-vdW": [4.1, 4.1, 4.0], "HSE06-D3(BJ)": [4.1, 4.1, 3.7], "ωB97M-V": [4.1, 4.0, 3.5], "spread": [0.0, 0.3, 1.1]}}}, "comparison": {"about": "These are calculated steps on ideal slabs, and no forecast of whether or where a film grows, even where the methods agree. A rule that we built on such steps called 22 of 50 published cases of selective deposition rightly (44%), where always saying “no selectivity” gets 25. What follows comes from the same states as the rates above. The precursor's uptake is how often an empty site gains it for at least a second. Where the bound molecule stays that long, every collision is assumed to count, less any that a calculated saddle before that state turns back. Otherwise it's the collisions times the chance of its likeliest reaction that leaves its central atom there. It has a range where a product can fall back or carry that atom off, or where the whole molecule, if it ignored its neighbours, would fill most sites but leaves within a second, as the further step that uses that state up takes a second or no time. Where r²SCAN+rVV10 has a by-product leave within that second, its calculated exit is the further step, and gives no range. By our own criterion the inhibitor stays where a lone molecule takes the layer's form within 100 s at 100 Pa, and then can't return to the gas within a second. A form that loses an H to a metal, or an acidic one to a bare metallic nitride's N or a metal's adsorbed O (whose hop to the metal is assumed), stays instead unless it's over 0.2 eV uphill in free energy, with that H adsorbed or gone as H₂ at 0.1 Pa, and always where we lack the H's energy. The layer is then taken to be complete, unless heat removes one of its molecules, or takes one over the top of a scission on a metal (other than a β hydrogen's), within a second, which may only thin it, and the precursor then has no rate. Nor has it where a form that wouldn't last crosses such a top, or loses one of two fragments other than H, sooner than it returns to the gas. Otherwise, where no form stays the surface is taken to be clean, though a few molecules may still break there, and where only another form does, whose layer wasn't calculated, the precursor has no rate. A layer is full by our own cut-off on what a further molecule gains, and a missing molecule's site is as it was before the inhibitor came. Further bonds, cross-links and reactions of a molecule's leftover ligands are left out, and only a few sorts of loss were searched. A form that has given off a by-product is assumed not to return, though on a hydroxylated oxide it might, by taking a neighbouring OH's proton.", "the_inhibitor's_fate": {"Cu(111)": {"note": "These leave out a possible way of decomposing, which wasn't searched.", "r²SCAN+rVV10": ["stays", "stays only if its by-product can't return", "doesn't stay"], "rev-vdW-DF2": ["doesn't stay", "doesn't stay", "doesn't stay"], "optB88-vdW": ["doesn't stay", "doesn't stay", "doesn't stay"]}, "SiO₂": {"r²SCAN+rVV10": ["stays", "stays", "stays"], "rev-vdW-DF2": ["stays", "stays", "stays"], "optB88-vdW": ["stays", "stays", "stays"], "HSE06-D3(BJ)": ["stays", "stays", "stays"], "ωB97M-V": ["stays", "stays", "stays"]}}, "log10_of_the_precursor's_uptake_on_Cu(111)_over_that_on_SiO₂": {"without the inhibitor": {"r²SCAN+rVV10": [0.0, -0.1, -0.8], "rev-vdW-DF2": [-1.6, -2.5, -3.1], "optB88-vdW": [-0.1, -0.8, -1.6], "spread": [1.6, 2.4, 2.3]}}, "at_250_C": {"the inhibitor": "By r²SCAN+rVV10, on Cu(111) the inhibitor stays only if its by-product can't return, and on SiO₂ it stays. On Cu(111) the layer's form lasts only if the H that it loses is carried off. On Cu(111) heat breaks up a better-held molecule of the layer in very roughly 10^1 s (C₈H₂₀NSi* → CH₂* + C₇H₁₈NSi*, +0.9 eV), though its fragments may rejoin. What that leaves can differ from the calculated gap. On Cu(111) the full layer's free energy is about 0.2 eV a cell above that of the clean face, with its by-product at 0.1 Pa, so it may not fill. On Cu(111) the layer may decompose far sooner than calculated, by a scission that wasn't searched. On SiO₂ one more molecule would still lower the free energy, by about 0.7 eV, so a real layer may be denser, and may block better. By rev-vdW-DF2 and optB88-vdW, on Cu(111) it doesn't stay.", "without the inhibitor": "By r²SCAN+rVV10, on Cu(111) the precursor is taken up by reacting (HfCp(NMe₂)₃ → C₁₁H₂₂HfN₃* + H*, by C–H scission), at about 10^4 s⁻¹. On Cu(111) that holds only if the H that it loses doesn't return, which is unlikely unless it reacts further, as the step is uphill in free energy even with that H gone as H₂. On SiO₂ the precursor is taken up by reacting (O–H* + HfCp(NMe₂)₃ → O–Hf(C₅H₅)(NMe₂)₂* + HNMe₂), at about 10^4 s⁻¹. Its calculated uptake is within tenfold on the two by r²SCAN+rVV10 and optB88-vdW, but at least tenfold faster on SiO₂ by rev-vdW-DF2. It's over 1 s⁻¹ on both by all 3 methods."}}, "run_times": {"about": "Measured hours of all the calculations that this pair draws on, most of which other records share. A card is a GPU.", "programs": ["dft", "dft", "PET-MAD-S 1.6.0", "dft-python", "simple-dftd3 1.7"], "r²SCAN+rVV10": {"core_hours": 3959.18, "card_hours": 0.39}, "rev-vdW-DF2": {"core_hours": 289.6}, "optB88-vdW": {"core_hours": 265.04}, "HSE06-D3(BJ)": {"core_hours": 72.94, "card_hours": 0.11}, "ωB97M-V": {"core_hours": 293.4, "card_hours": 0.22}, "searches, and other runs": {"core_hours": 880.32, "card_hours": 0.29}}}